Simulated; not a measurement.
{"formula": "BaIrInSn", "space_group": "R3m", "property": "Mössbauer parameters", "of": {"nucleus": "193Ir"}, "method": {"name": "r²SCAN", "program": "dft", "known_error": "These runs use's own PAW data, which differ from the ground state's."}, "notes": ["Spin–orbit coupling is left out, which can move the gradients at and beside Ir, In and Sn. In our tests it moved some heavy elements' by next to nothing, and Bi's in Bi₂Se₃ by over half."], "values": {"sites": {"Ir": {"isomer_shift_mm_per_s": -0.06, "quadrupole_splitting_mm_per_s": 3.03, "Vzz_1e21_V_per_m2": 19.6, "asymmetry": 0, "Vzz_axis": "along c"}}}, "structure": {"cell": {"a": 4.606, "c": 18.535}, "sites": [["Ba", "3a", 0, 0, 0], ["Ir", "3a", 0, 0, 0.1793], ["In", "3a", 0, 0, 0.7954], ["Sn", "3a", 0, 0, 0.5439]], "relaxed_in": "r²SCAN", "starting_structure": "a calculated one from the Alexandria database"}, "ground_state": {"method": "r²SCAN", "program": "dft", "energy_above_hull_meV_per_atom": 90, "magnetic_order": "none"}, "notes_on_the_results": {"notes": ["The parameters are for atoms at rest. Velocities are for the γ ray of 73 keV. The splitting has the sign of eQVzz, for the ground level's tabulated quadrupole moment Q of +751 mb (Stone, IAEA, INDC(NDS)-0833, 2021).", "By Löwdin's projections in the DFT code, Ir's d orbitals hold 8.25 electrons, and dxy + dx²−y² − (dxz + dyz)/2 − dz² is −0.12, with z along the axis of Vzz. These counts move charge from anions to cations, so they compare only between sites with like neighbours, and to about 0.03 electron. A positive imbalance makes Vzz more positive, but uneven p orbitals, which aren't counted, often outweigh it.", "The isomer shift is against Ir metal, from the density at the nucleus by a straight line that is fitted to the measured shifts of 7 sites. So few sites make the known error itself unsure, and five of them are complex ions, which we calculated in salts of our own choice."]}, "run_times": {"this_property": ["r²SCAN single point with electric field gradients (4 atoms, 8,640 k-points): 70 s on 4 vCPUs (Intel Xeon).", "r²SCAN single point with electric field gradients on a coarser k-mesh as a check (4 atoms, 4,000 k-points): 36 s on 4 vCPUs (Intel Xeon).", "r²SCAN single point (4 atoms, 2,048 k-points): 33 s on 4 vCPUs (Intel Xeon).", "Together these used 9.3 vCPU-minutes."]}}